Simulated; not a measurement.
{"formula": "C6H8N2", "space_group": "P2_1/c", "property": "spin–orbit splittings at the band edges", "method": {"name": "r²SCAN with spin–orbit coupling", "program": "dft", "known_error": "In our tests on 11 semiconductors with no atom heavier than tellurium, r²SCAN's split-off energies were typically 5% under the measured ones (in Carrier and Wei, arXiv:cond-mat/0403409), while its gaps are usually too narrow, and its spin splittings have had only one test against measurement (Sakano et al., arXiv:1205.3005)."}, "notes": ["The bands, and so the gap, were made self-consistent with spin–orbit coupling, with no atom moved.", "The crystal has an inversion, which with time reversal keeps every level twofold, so no band's spins are split.", "Coordinates of k are in the reciprocal axes of the conventional cell.", "The remaining notes are on the crystal's structure and ground state.", "In a crystal of molecules, the gap in r²SCAN+rVV10 was typically 35 to 45% narrower than by G₀W₀ in our tests."], "caution": "The crystal's structure or ground state is in some doubt; see the notes after the results.", "structure": {"cell": {"a": 5.441, "b": 4.861, "c": 10.626, "beta": 106.1}, "sites": [["C", "4e", 0.0217, 0.0473, 0.125], ["C", "4e", 0.1771, 0.1869, 0.0612], ["C", "4e", 0.3709, 0.1078, 0.631], ["H", "4e", 0.0433, 0.0863, 0.2284], ["H", "4e", 0.333, 0.594, 0.0845], ["H", "4e", 0.3717, 0.0901, 0.7334], ["H", "4e", 0.4383, 0.6678, 0.8735], ["N", "4e", 0.1533, 0.1368, 0.9345]], "relaxed_in": "r²SCAN+rVV10", "starting_structure": "a measured one from the Crystallography Open Database"}, "values": {"r²SCAN_gap_without_the_coupling_eV": 2.8, "r²SCAN_gap_with_the_coupling_eV": 2.8, "valence_top_at": "zone-boundary point k = (0.5, 0, 0)", "conduction_bottom_at": "Γ", "valence_spin_splitting_meV": 0, "valence_spin_splitting_coefficient_α_eV_Å": 0, "conduction_spin_splitting_meV": 0, "conduction_spin_splitting_coefficient_α_eV_Å": 0}, "ground_state": {"method": "r²SCAN+rVV10", "program": "dft", "energy_above_hull_meV_per_atom": 165, "magnetic_order": "none"}, "notes_on_the_results": {"notes": ["Without the coupling, neither edge is a threefold level that lies clear of the other bands, so no split-off energy is given.", "The remaining notes are on the crystal's structure and ground state.", "Its volume ends 9% smaller than in the measured structure from which it began. The calculation leaves out thermal and zero-point expansion.", "Another structure of this formula, a measured one (COD 2236849) in space group P2_1/c too, made of separate C₆H₈N₂ molecules whose atoms are bonded differently, lies 43 meV per atom below the crystal."]}, "run_times": {"this_property": ["r²SCAN single point (32 atoms, 40 k-points): 8 s on 4 vCPUs (AMD EPYC).", "r²SCAN single point (32 atoms, 144 k-points): 8 s on 16 vCPUs (AMD EPYC).", "r²SCAN single point with band energies, 2 runs (32 atoms, 40 k-points): 5 s (bands at 22 k-points) and 7 s (bands at 96 k-points) on 16 vCPUs (AMD EPYC).", "r²SCAN+SOC single point with band energies (32 atoms, 40 k-points, with a search for the band edges over many further k-points): 9 s on 16 vCPUs (AMD EPYC).", "Together these used 8.3 vCPU-minutes."]}}